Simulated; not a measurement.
{"formula": "CaAg2GaF8", "space_group": "P2/m", "property": "effective masses", "method": {"name": "r²SCAN without spin–orbit coupling or phonons, as the bare bands' conductivity masses, averaged over each edge's carriers at 300 K", "program": "The DFT code and BoltzTraP2 26.3.1", "known_error": "We have no test on magnets or on bands as narrow as its electrons' and holes', whose masses depend strongly on the functional, and whose real carriers often hop as small polarons."}, "notes": ["A carrier's mass is the harmonic mean over directions.", "The distance to the next band is the least at one k-point, among the states within 0.1 eV of the edge.", "A density-of-states mass is that of one band with both spins which would hold as many carriers.", "The moments are held in their order, which a real crystal may have lost at 300 K. Another order, even of nearly the same energy, can halve or double a heavy mass.", "Values are capped at 50 mₑ. A heavier mass is only rough, and the interpolation's noise can make it far too light.", "Coordinates of k are in the reciprocal axes of the conventional cell.", "The remaining notes are on the crystal's structure and ground state.", "r²SCAN can choose the wrong magnetic order, or give one to a crystal that really has none."], "caution": "Some of these results are doubtful; see the notes after them.", "structure": {"cell": {"a": 4.952, "b": 6.7, "c": 5.233, "beta": 94.07}, "sites": [["Ag", "2i", 0, 0.2645, 0], ["Ca", "1g", 0.5, 0, 0.5], ["Ga", "1h", 0.5, 0.5, 0.5], ["F", "2m", 0.1347, 0, 0.2265], ["F", "2n", 0.1801, 0.5, 0.2725], ["F", "4o", 0.3631, 0.2888, 0.6954]], "relaxed_in": "r²SCAN", "starting_structure": "a calculated one from the Alexandria database"}, "values": {"electron_mass_mₑ": 13, "electron_masses_by_direction_mₑ": {"along b": 4.8, "at 5° from a": "over 50", "at 5° from the normal to the ab plane": "over 50"}, "electron_density_of_states_mass_mₑ": 9.8, "effective_density_of_conduction_states_at_300_K_per_cm3": 7.7e+20, "conduction_bottom_at": "zone-boundary point k = (0, 0.5, 0.5)", "distance_to_the_next_conduction_band_of_its_spin_eV": 2.9, "distance_to_the_conduction_bottom_of_the_other_spin_eV": 2.79, "hole_mass_mₑ": 24, "hole_masses_by_direction_mₑ": {"at 5° from [101]": 14, "along b": 26, "at 9° from [10−1]": "over 50"}, "hole_density_of_states_mass_mₑ": 17, "effective_density_of_valence_states_at_300_K_per_cm3": 1.7e+21, "valence_top_at": "near k = (0.12, 0, 0.12)", "distance_to_the_next_valence_band_of_its_spin_eV": 0.22, "distance_to_the_valence_top_of_the_other_spin_eV": 0.3}, "ground_state": {"method": "r²SCAN", "program": "dft", "energy_above_hull_meV_per_atom": 55, "magnetic_order": "ferromagnetic", "kind_of_order_is_decided_in_this_method": false}, "notes_on_the_results": {"notes": ["Electrons, whose edge lies at the zone-boundary point k = (0, 0.5, 0.5): 4.75 mₑ along b, 75 at 5° from a and 210 at 5° from the normal to the ab plane, with a harmonic mean of 13.1. Their density-of-states mass, that of one band with both spins which would hold as many carriers as all their valleys do, is 9.83 mₑ. At the edge's own wavevector, the next band of its spin lies 5.29 eV higher. Among the states within 0.1 eV of the edge, that vertical distance falls to about 2.90 eV. The other spin's edge lies about 2.79 eV higher.", "Holes, whose edge lies at a point near k = (0.12, 0, 0.12): 13.5 mₑ at 5° from [101], 26.1 along b and 95 at 9° from [10−1], with a harmonic mean of 24.5. Their density-of-states mass, that of one band with both spins which would hold as many carriers as all their valleys do, is 16.8 mₑ. At the edge's own wavevector, the next band of its spin lies 0.61 eV lower. Among the states within 0.1 eV of the edge, that vertical distance falls to about 0.22 eV. The other spin's edge lies about 0.30 eV lower.", "HSE06 puts the valence top at Γ, so the holes' masses may differ from these.", "The gap of these bands, 0.45 eV, is well under HSE06's, 0.94, so their edges may be other states than the real ones, or have other shapes.", "The remaining notes are on the crystal's structure and ground state.", "The magnetic order is undecided, since the lowest states are too close to rank with confidence.", "Without a U, the gap in r²SCAN of a compound with moments on an open d shell can be several times too narrow."]}, "run_times": {"this_property": ["r²SCAN single point with band energies, 5 runs (12 atoms, 256 k-points, spin-polarised): from 14 s (bands at 1 k-point) to 34 s (bands at 320 k-points) on 16 vCPUs (AMD EPYC), summing to 1.9 min.", "BoltzTraP2, band interpolation and Boltzmann transport (12 atoms, 6 bands, 345 irreducible k-points): 5 s on 4 vCPUs (Intel Xeon).", "Together these used 31 vCPU-minutes."]}}